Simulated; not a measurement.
{"formula": "Pd5GeSi", "space_group": "P4/mmm", "property": "band gap", "method": {"name": "HSE06, without phonons or spin–orbit coupling", "program": "dft", "known_error": "In our tests HSE06 closed several narrow gaps, of up to 0.3 eV, and an optical one of 0.75 eV. A zero can also be false where the real crystal has a lower symmetry."}, "values": {"band_gap_eV": 0.0}, "structure": {"cell": {"a": 3.919, "c": 6.816}, "sites": [["Pd", "1a", 0, 0, 0], ["Pd", "4i", 0, 0.5, 0.2892], ["Ge", "1c", 0.5, 0.5, 0], ["Si", "1b", 0, 0, 0.5]], "relaxed_in": "r²SCAN", "starting_structure": "a guess, made by putting other elements into another crystal's structure, and relaxing or resizing it with learned potentials"}, "ground_state": {"method": "r²SCAN", "program": "dft", "energy_above_hull_meV_per_atom": 54, "band_gap_eV": 0.0, "magnetic_order": "none"}, "run_times": {"this_property": ["HSE06 single point with band energies (7 atoms, 128 k-points, bands at 4 k-points): 12 s on 16 vCPUs (AMD EPYC)."]}}